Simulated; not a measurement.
{"step": "COOH* → CO* + OH*", "face": "HfSi(210)", "about": "Part of a network of reactions for the thermal atomic layer deposition of HfSi on itself. The slab was cut from the crystal at rev-vdW-DF2's lattice (a = 6.878, b = 3.778, c = 5.234 Å), and is 6.0 Å thick, with its lowest 42% of atoms held and Si outermost. In rev-vdW-DF2 it had the lowest surface energy of 39 endings of 9 low-index faces that aren't polar, each in its smallest cell, at chemical potentials midway between those of the film's equilibria with its two neighbouring solids. In rev-vdW-DF2's tests of this slab with Cl, CO and an adatom, a finer k-mesh than the energies' moved an energy of adsorption by up to 0.004 eV (0.2%), a wider cell (where the site was the same) by 0.009 eV (0.5%), and more held layers by 0.07 eV (4.1%), where the percentages are of those energies' mean size.", "method": "Plane-wave PAW DFT in our DFT code. rev-vdW-DF2 made the structures and vibrations, from starts that learned potentials proposed, and r²SCAN+rVV10, optB88-vdW and RPBE are single points on those structures. optB88-vdW is close kin to rev-vdW-DF2, so their agreement shows little, and RPBE has no dispersion, so it binds large fragments too weakly. A star marks what is adsorbed. Each fragment is alone in its cell on a clean face, where a film that grows is crowded and rough. Energies are electronic, with no zero-point energy unless they say so. The slab is Hf24Si24, with its lowest 20 atoms held, in a cell of 1.07 nm² by 22.5 Å, with a dipole correction. Its k-mesh is 2×2 shifted for structures and 3×3 for energies, which are extrapolated from a Gaussian smearing of 0.2 eV. Each energy had a search for lower electronic states. rev-vdW-DF2's also tested for a magnet, and the other methods have spin only where it found one. Wavenumbers are with the slab held still, so by the reduced mass the stretch of a bond to one of its atoms is too low, by up to about half where that atom is much the lighter. Reactants and products are each at their lowest found, and apart, from runs that aren't among those timed here. Atoms count as bonded within 1.22 times the sum of their covalent radii plus 0.1 Å, and hollows of different stacking aren't told apart.", "search": "The learned potential PET-MAD began 18 scans and 40 guesses with the bonds half made, and refined the lowest, which it also tried at 24 other places. Another learned potential climbed from 32 copies of the lowest tops. DFT tried 2 of the lowest paths, and a lower one may exist. Moves between sites and conformers are taken to be faster than the step. One calculator jumped between all these structures, which is the likely cause of any warning on its trajectory's energy.", "known_errors": ["Against 15 barriers of small molecules on Ru, Rh, Ir and NiAl, derived from measurements (three are those of functionals that match molecular beams, one of them RPBE), the mean absolute error was 0.41 eV (46% of the mean size) in rev-vdW-DF2, 0.50 (55%) in r²SCAN+rVV10, 0.35 (39%) in optB88-vdW and 0.16 (18%) in RPBE. On average rev-vdW-DF2 put the 7 from the gas 0.56 eV (77%) too low, the 5 splittings on the surface 0.29 eV (31%) too low and the 3 recombinations 0.28 eV (22%) too high. In rev-vdW-DF2, 29 differences between them of over 0.2 eV (0.87 on average) were 58% off, and 86% had the right sign. So rev-vdW-DF2 missed our pass mark (0.2 eV and 25%, with differences under 50% off and 85% right in sign). RPBE met it. Trends between faces are barely tested. No measured case had a halogen, a precursor or a large ligand, or was on Mo or a silicide.", "A random 162 steps were searched again on PET-MAD alone, about three times as hard and from another seed. In rev-vdW-DF2 its top was over 0.1 eV lower (about 14% of a typical barrier) in 24, and that much higher in 11. Only 10 of the lower ones were converged saddles that lead to the products, and those were at most 0.5 eV lower.", "As a test of the program alone, VASP made r²SCAN+rVV10 single points on the same structures for 1099 steps of smaller fragments without spin. Its barriers differed from our DFT code's by a mean 0.004 eV (0.6% of their mean size), and by at most 0.03."], "outcome": "The top is a saddle that was converged on DFT's forces, with a negative curvature along its mode. DFT relaxations from its two sides gave the structures before and after it. Those could stop at 0.05 eV/Å, so either may be a shelf and no true minimum.", "top_above_the_reactants_eV": {"rev-vdW-DF2": 0.24, "r²SCAN+rVV10": 0.32, "optB88-vdW": 0.18, "RPBE": 0.23, "range": "0.14 eV, 58% of their mean size (0.14 eV without RPBE)"}, "reaction_energy_eV": {"rev-vdW-DF2": -1.02, "r²SCAN+rVV10": -1.01, "optB88-vdW": -1.12, "RPBE": -1.16, "range": "0.15 eV, 14% of their mean size (0.11 eV without RPBE)", "signs": "agree"}, "rates": {"about": "By transition-state theory, at kT/h over the highest in free energy of the top and the two sides, with no tunnelling, diffusion or count of equivalent paths. Where two fragments meet, a constant is per site, and is to be multiplied by both coverages. The adsorbate's atoms vibrate harmonically on a rigid slab, with imaginary modes and those under 50 cm⁻¹ raised to that, which understates the entropy of what is loosely bound.", "°C": [200, 300, 400], "forward": {"rev-vdW-DF2_zero_point_change_to_the_top_eV": -0.06, "rev-vdW-DF2_prefactor_over_the_top_at_300_°C_per_s": "1.4e+13", "log10_rate_constant_per_s": {"rev-vdW-DF2": [11.1, 11.5, 11.8], "r²SCAN+rVV10": [10.3, 10.9, 11.2], "optB88-vdW": [11.7, 12.0, 12.2], "RPBE": [11.3, 11.7, 11.9], "range": [1.4, 1.1, 1.0], "range_without_RPBE": [1.4, 1.1, 1.0]}}, "backward": {"rev-vdW-DF2_zero_point_change_to_the_top_eV": 0.03, "rev-vdW-DF2_prefactor_over_the_top_at_300_°C_per_s": "6.2e+11", "log10_rate_constant_per_s": {"rev-vdW-DF2": [-1.9, 0.4, 2.1], "r²SCAN+rVV10": [-2.6, -0.1, 1.6], "optB88-vdW": [-2.4, 0.0, 1.7], "RPBE": [-3.3, -0.7, 1.1], "range": [1.4, 1.1, 1.0], "range_without_RPBE": [0.7, 0.5, 0.5]}}}, "in_rev-vdW-DF2": {"apart": {"COOH*": "O to 1 Hf (×2); C to 2 Hf and 1 Si", "CO*": "C to 2 Hf; O to 1 Hf", "OH*": "O to 1 Hf"}, "along_the_path": {"before": {"eV_against_the_top_on_the_structures_mesh": -0.04, "parting_C2–O3_Å": 1.46, "bonded": "O to 1 Hf (×2); C to 2 Hf"}, "top": {"eV_against_the_top_on_the_structures_mesh": 0.0, "parting_C2–O3_Å": 1.66, "bonded": "O to 1 Hf (×2); C to 2 Hf"}, "after": {"eV_against_the_top_on_the_structures_mesh": -1.3, "parting_C2–O3_Å": 3.56, "bonded": "O to 1 Hf (×2); C to 2 Hf"}}, "at_the_top": {"bonds_to_the_slab_Å": {"O1–Hf(s)": [2.32], "C2–Hf(s)": [2.27, 2.72], "O3–Hf(s)": [2.25]}, "own_bonds_Å": {"O1–C2": 1.25, "C2–O3": 1.66, "O3–H4": 0.98}, "bader_charge_e": -1.04, "bader_charges_e": {"O1": -1.21, "C2": 0.66, "O3": -1.05, "H4": 0.56}, "work_function_eV": {"clean": 4.4, "with_it": 4.45}, "d_band_centre_of_the_bonded_atoms_when_clean_eV": 1.4, "largest_move_of_a_slab_atom_Å": 0.32, "wavenumbers_cm-1": "295i 146 171 229 291 332 440 532 614 989 1418 3551", "structure_Å": "O1 0.00 0.00 1.67; C2 0.04 1.09 1.07; O3 -1.20 2.07 1.59; H4 -1.82 1.49 2.08; Hf(s) 0.36 -1.28 -0.23; Hf(s) 1.03 1.87 -0.82; Hf(s) -1.95 3.17 -0.22"}}, "run_times": ["a search for a fragment's poses with the learned potential PET-MAD (52 atoms): 434 s on 16 vCPUs (Intel Xeon).", "a search for a step's saddles with the learned potential PET-MAD (52 atoms): 530 s on 16 vCPUs (Intel Xeon).", "rev-vdW-DF2 search for a saddle and its ends in our DFT code, with the learned potential PET-MAD choosing the steps (52 atoms): 372 s on 16 vCPUs (AMD EPYC).", "rev-vdW-DF2 relaxation of a slab in our DFT code (48 atoms): 69 s on 16 vCPUs (Intel Xeon).", "rev-vdW-DF2 single point on a slab in our DFT code, with a search for lower electronic states, 3 runs (48 to 52 atoms): 25 to 248 s each on 16 vCPUs (Intel Xeon).", "r²SCAN+rVV10 single point on a slab in our DFT code, with a search for lower electronic states, 2 runs (48 to 52 atoms): 90 to 269 s each on 16 vCPUs (AMD EPYC, Intel Xeon).", "optB88-vdW single point on a slab in our DFT code, with a search for lower electronic states, 2 runs (48 to 52 atoms): 44 to 50 s each on 16 vCPUs (AMD EPYC, Intel Xeon).", "RPBE single point on a slab in our DFT code, with a search for lower electronic states, 2 runs (48 to 52 atoms): 24 to 47 s each on 16 vCPUs (AMD EPYC).", "searches for saddles and their ends with a learned potential, and not DFT (52 atoms): 34 s on one shared H100.", "rev-vdW-DF2 force constants of an adsorbate by finite differences in our DFT code (52 atoms): 431 s on 16 vCPUs (Intel Xeon)."]}